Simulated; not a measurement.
{"formula": "Fe4CoB2P", "space_group": "I4/mcm", "property": "magnetic ground state among collinear orders", "method": {"name": "r²SCAN", "program": "dft", "known_error": "On metals of V to Ni other than oxides and halides in our tests, it told rightly whether a magnet has a net moment or is an antiferromagnet in 82 of 96, made strong magnets' net moments 14% too large on average, and gave moments to 13 of 22 that have no magnetic order."}, "notes": ["The moments are spins alone, and a site's is that within a sphere whose radius is about 0.4 of its atom's shortest bond.", "Moments that are too large can reverse the polarisation's sign, as they do in iron.", "r²SCAN puts the magnetic metals Cr, Fe and Co too low in energy beside many of their compounds, so one that has been made can seem unstable, most of all where that element is among its competing phases.", "In our tests r²SCAN made most magnetic metals' net moments too large, a few by over half. A weak moment can be several times too large, and even a large one may not be real."], "caution": "Some of these results are doubtful; see the notes after them.", "structure": {"cell": {"a": 5.398, "c": 10.39}, "sites": [["Fe", "16l", 0.1682, 0.6682, 0.14], ["Co", "4c", 0, 0, 0], ["B", "8h", 0.3794, 0.8794, 0], ["P", "4a", 0, 0, 0.25]], "relaxed_in": "r²SCAN", "starting_structure": "a calculated one from the Materials Project"}, "values": {"magnetic_order": "ferromagnetic", "kind_of_order_is_decided_in_this_method": true, "net_moment_μB_per_formula_unit": 9.38, "magnetisation_T": 1.44, "site_moments_μB": {"Fe": 2.12, "Co": 1.32, "B": -0.08, "P": -0.07}, "spin_polarisation_at_fermi_level_percent": -54, "list_of_orders": [{"order": "parallel spins", "energy_meV_per_magnetic_atom": 0}, {"order": "spins opposed in none of the Co–Fe pairs at 2.48 Å, all of the Fe–Fe pairs at 2.61 Å and none of the other Fe–Fe pairs at 2.91 Å", "energy_meV_per_magnetic_atom": 10.6}, {"order": "spins opposed in none of the Fe–Fe pairs at 2.61 Å and all of the other Fe–Fe pairs at 2.91 Å (no moment on Co)", "energy_meV_per_magnetic_atom": 21}]}, "measured": ["Measured on Fe4CoPB2 (alloy, tetragonal Cr5B3 type, I4/mcm): saturation moment per atom 0.8387 μB (5 K, SQUID magnetometry)."], "ground_state": {"method": "r²SCAN", "program": "dft", "energy_above_hull_meV_per_atom": 59}, "notes_on_the_results": {"notes": ["By their coarse meshes of k-points, the list's energies can be several meV off.", "The polarisation is averaged over about 0.1 eV, and is negative since it favours the minority spin.", "This is the lowest state found from 21 collinear starts. The list's distances and energies, per Fe or Co atom, are from rougher runs with fewer k-points, on the structure relaxed from parallel spins. With the two compared states relaxed and with the full k-points, the best other state lies 6.4 meV per Fe or Co atom higher. The list leaves out further states, from +72 up."]}}